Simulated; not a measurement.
{"formula": "Mn", "space_group": "Im-3m", "property": "relaxed structure and formation energy", "method": {"name": "r²SCAN", "program": "dft", "known_error": "On elements in our tests, it missed measured volumes by 1.5% on average. Its competing phases and elements may have used any of our builds. Put on one zero, their energies agreed within 0.13 meV per atom in nine of ten, but about one magnetic run in fifty ended in another state."}, "notes": ["A learned potential took the relaxation's first steps, and DFT finished it. No distortion of lower symmetry was looked for, except any that an order of spins or orbitals brings, so the crystal may be unstable against one.", "The hull is built from a list of measured and predicted phases of these elements, in the same method. Most of those were relaxed by a learned potential and then loosely by DFT, which in a few left the potential's cell as it was.", "In our tests the cohesive energies of 22 transition metals missed by 0.4 eV per atom on average, and a compound carries its elements' errors in proportion.", "The states at the Fermi level are averaged over about 0.1 eV.", "r²SCAN can give a metal moments that are too large, or that the real one lacks, and can choose the wrong order.", "r²SCAN's large moments on Mn made several metals' volumes over 5% too large in our tests."], "caution": "Some of these results are doubtful; see the notes after them.", "structure": {"cell": {"a": 3.102}, "sites": [["Mn", "2a", 0, 0, 0]], "relaxed_in": "r²SCAN", "before_relaxation": {"source": "a calculated one from the Open Quantum Materials Database", "space_group": "P6_3/mmc", "cell": {"a": 2.472, "c": 7.959}, "sites": [["Mn", "2a", 0, 0, 0], ["Mn", "2c", "1/3", "2/3", 0.25]]}}, "values": {"formation_energy_eV_per_atom": 0.0, "energy_above_hull_meV_per_atom": 0, "cohesive_energy_eV_per_atom": 3.23, "band_gap_eV": 0.0, "states_at_fermi_level_per_eV_per_atom": 0.71, "unenhanced_sommerfeld_coefficient_mJ_per_K2_per_mol_of_atoms": 1.67, "density_g_per_cm3": 6.11, "volume_Å3_per_atom": 14.93, "magnetic_order": "antiferromagnetic", "kind_of_order_is_decided_in_this_method": true, "net_moment_μB_per_formula_unit": 0.0, "dimensions_of_bonding": 3, "is_polar": false, "nearest_neighbours_Å": {"Mn–Mn": 2.69}, "neighbours": {"Mn": "14 Mn (8 at 2.69 and 6 at 3.10 Å)"}}, "measured": ["Measured on Mn (phase not stated): Sommerfeld coefficient 13.8 mJ/(K²·mol of atoms) (2 to 4 K).", "Measured on Mn (cubic): Sommerfeld coefficient 14 mJ/(K²·mol of atoms).", "Measured on Mn (α, I-43m): Sommerfeld coefficient 13.8 mJ/(K²·mol of atoms).", "Measured on Mn (phase not stated): band gap 0 eV (a metal, no gap).", "Measured on Mn (P4132): band gap 0 eV (a metal, no gap).", "Measured on Mn (I-43m): cohesive energy 280.7 kJ/mol (enthalpy of atomisation).", "Measured on Mn (I-43m): cohesive energy 279 kJ/mol.", "Measured on Mn (I-43m): cohesive energy 67 kcal/mol (300 K).", "Measured: density 6.28 g/cm³ (δ).", "Measured: density 6.24 g/cm³ (δ, high-temperature phase, first solid formed on freezing).", "Measured on Mn (β, P4332): formation enthalpy 2 kJ/mol (298 K).", "Measured on Mn (I-43m): volume 12.21 Å³/atom (298 K, diffraction).", "Measured on Mn (I-43m): volume 12.20 Å³/atom (diffraction)."], "notes_on_the_results": {"notes": ["The crystal's relaxation began in space group P6_3/mmc with 4 atoms in the primitive cell, and didn't keep that symmetry, though it ended within 0.03 Å of some that it had lacked.", "The formation energy is relative to antiferromagnetic δ-Mn (lower in r²SCAN than its usual form).", "Another structure of this formula, a measured one (COD 9011068) in space group I-43m, lies 119 meV per atom above the crystal.", "Not all of this formula's structures in our list were calculated, and another may lie nearer to the crystal in energy than the one that is 119 meV per atom higher."]}, "run_times": {"relaxation_and_ground_state": ["The learned potential PET-OMat, first guess at the structure, which DFT may not use (4 atoms): 8 s on 4 vCPUs (AMD EPYC).", "r²SCAN single point, 2 runs (4 atoms, spin-polarised): 33 s (243 k-points) and 62 s (980 k-points, light settings) on 4 vCPUs (AMD EPYC).", "r²SCAN relaxation, 2 runs (4 atoms, spin-polarised): 17 s (845 k-points, 5 steps) and 26 s (1,125 k-points, 10 steps) on 4 vCPUs (AMD EPYC).", "r²SCAN relaxation, 9 runs (spin-polarised): from 7 s (8 atoms, 324 k-points, 2 steps) to 33 s (8 atoms, 288 k-points, 17 steps) on 16 vCPUs (AMD EPYC), summing to 2.6 min.", "r²SCAN single point, 18 runs (spin-polarised): from 6 s (4 atoms, 588 k-points, light settings) to 31 s (8 atoms, 704 k-points) on 4 vCPUs (AMD EPYC), summing to 4.2 min.", "r²SCAN single point, 2 runs (8 atoms, 392 k-points, spin-polarised, light settings): 10 to 11 s each on 16 vCPUs (AMD EPYC).", "r²SCAN single point with band energies (2 atoms, 6,776 k-points, bands at 1,015 k-points, spin-polarised): 13 s on 16 vCPUs (AMD EPYC).", "Together these used 77 vCPU-minutes."]}}